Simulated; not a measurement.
{"material": "amorphous Zn₄₁In₃₈Sn₂₁ oxide", "family": "amorphous oxide semiconductors", "design": {"base": "Zn", "second": "Sn", "second_percent": 21, "third": "In", "third_percent": 38, "fourth": null, "fourth_percent": 0}, "nominal_atomic_percent": {"In": 15.83, "O": 58.33, "Sn": 8.75, "Zn": 17.08}, "method": "One cell of this glass, which learned potentials quenched from the melt and DFT then relaxed. One cell's values scatter about the glass's. Springs kept the hot anions from pairing. So fast a quench leaves more disorder than a real glass has, and the composition may really crystallise or unmix. VASP then calculated the cells in r²SCAN+rVV10 at one k-point, without spin. A cell counts as relaxed if no force is over 0.15 eV/Å. A learned potential proposes how the ions follow a strain or a field, and directions in which it slides are pinned. That can leave one cell's modulus a fifth too high. The moduli are Voigt's averages, an upper bound. Neighbours are counted within 1.32 times the cation's usual distance to its three nearest anions, and their means are over the cations. The mean bond length averages each kind of bond's median. The formation energy is from the elements' crystals and molecules, whose runs had their own cutoff and k-meshes, with no correction. The electrons' responses are plain r²SCAN's. ε∞ is from our DFT code, by perturbation theory on a 3×3×3 mesh, with the cells as VASP had relaxed them. The ions' part of κ is VASP's, with Born charges from a finite field at one k-point. The spectrum is VASP's, of independent electrons on a 3×3×3 mesh, with the empty bands raised by HSE06's shift. Tauc's line is fitted where α is 30,000 to 200,000 per cm, and no gap is given where it ends well below the cells' lowest transitions. The index is at 633 nm, from our DFT code's ε∞, with that spectrum's dispersion.", "check_against_measurements": {"summary": "Against measurements on dense films and bulk glasses of oxides and oxynitrides, this method's mean error, and its root-mean-square error in a change, were: density 1% low and 5% (45 cases); Young's modulus 18% low and 21% (29 cases); index 1% high and 3% (34 cases); dielectric constant κ 3% low and 37% (76 cases); Tauc gap 13% low and 23% (31 cases, and 1 with no value). Over amorphous materials of all sorts, they were 1% high and 2% for 50 bond lengths, and 1% high and 13% for 53 coordination numbers. No formation energy or thermal conductivity was compared. Those cases had ε∞ from VASP's finite field at one k-point, so the index and κ with our DFT code's ε∞ haven't been compared with measurements.", "properties": {"density": {"bar": "met", "least_change_taken_as_resolved": "12%"}, "Young's modulus": {"bar": "missed, with an error in a change of 21% (23% among films), against a bar of 11% and 64% for predicting no change", "least_change_taken_as_resolved": "26%"}, "refractive index": {"bar": "missed, with an error in a change of 4.1% among films, against a bar of 3.5% and 19% for predicting no change", "least_change_taken_as_resolved": "7%"}, "dielectric constant κ": {"bar": "missed, with an error in a change of 37% (45% among films), against a bar of 15% and 90% for predicting no change", "least_change_taken_as_resolved": "57%"}, "mean bond length": {"bar": "missed, with an error in a change of 2.7% among films, against a bar of 2% and 22% for predicting no change", "least_change_taken_as_resolved": "4%"}, "mean coordination number": {"bar": "missed, with an error in a change of 13% (15% among films), against a bar of 10% and 69% for predicting no change", "least_change_taken_as_resolved": "17%"}}}, "atoms_in_the_cell": {"In": 16, "O": 59, "Sn": 9, "Zn": 17}, "density_g_per_cm3": 6.587, "youngs_modulus_gpa": 93.925, "mean_coordination": 5.095, "mean_bond_length_angstrom": 2.076, "formation_energy_ev_per_atom": -1.7, "static_dielectric_constant": 22.539, "refractive_index": 2.224, "bulk_modulus_gpa": 102.361, "shear_modulus_gpa": 34.863, "electronic_dielectric_constant": 4.567, "hse06_gap_between_levels_at_gamma_ev": 2.096, "failures": [], "structure_from_the_learned_potential": {"cubic_cell_side_angstrom": 10.814, "positions_angstrom": {"In": [[3.755, 3.915, 4.382], [0.294, 10.631, 1.065], [10.14, 9.324, 4.751], [3.911, 1.88, 7.305], [8.26, 8.167, 8.159], [2.035, 7.593, 10.278], [0.961, 7.059, 2.477], [6.514, 2.855, 9.286], [2.768, 8.935, 5.038], [8.974, 3.441, 7.059], [3.524, 4.96, 9.097], [3.63, 1.577, 0.352], [5.398, 8.29, 6.808], [4.652, 0.813, 4.147], [7.04, 9.37, 2.806], [6.484, 1.565, 1.527]], "O": [[10.418, 7.486, 3.937], [4.824, 3.543, 8.255], [5.348, 2.937, 0.336], [1.659, 7.388, 6.034], [9.092, 9.52, 9.507], [7.654, 3.152, 2.261], [10.313, 4.683, 5.929], [7.609, 7.718, 3.861], [7.469, 4.481, 8.09], [7.071, 7.001, 6.87], [7.913, 0.359, 2.405], [4.276, 0.654, 9.153], [1.775, 6.056, 8.794], [2.879, 10.569, 3.649], [0.993, 5.01, 3.197], [7.937, 1.655, 7.838], [6.909, 9.879, 7.379], [3.712, 8.814, 10.697], [1.958, 2.02, 7.806], [6.263, 8.449, 9.336], [4.532, 6.427, 7.826], [3.086, 1.997, 5.027], [5.475, 1.492, 6.121], [9.71, 8.0, 6.553], [0.376, 2.084, 5.386], [2.659, 3.403, 10.408], [2.287, 2.332, 2.245], [1.362, 6.043, 0.696], [0.276, 3.656, 0.23], [8.155, 8.171, 1.342], [8.315, 3.375, 10.285], [2.748, 4.482, 6.123], [0.98, 9.989, 5.89], [9.315, 5.356, 1.421], [10.75, 3.717, 8.358], [10.259, 2.643, 2.898], [6.937, 0.851, 10.205], [6.757, 6.014, 0.33], [6.098, 5.474, 2.828], [3.794, 9.624, 6.892], [5.368, 2.61, 3.352], [5.554, 4.542, 5.36], [4.118, 6.01, 10.805], [2.788, 7.961, 2.959], [5.4, 8.21, 1.973], [9.766, 1.249, 0.347], [3.592, 4.866, 2.507], [0.462, 8.576, 0.87], [0.121, 10.784, 3.153], [1.445, 9.082, 8.944], [4.361, 7.451, 5.13], [1.728, 0.779, 10.68], [9.414, 6.684, 9.45], [6.176, 10.287, 4.555], [8.966, 0.072, 5.269], [7.983, 2.53, 5.226], [4.722, 0.334, 1.691], [8.415, 5.196, 4.117], [10.537, 0.995, 8.539]], "Sn": [[8.816, 0.66, 9.471], [9.345, 3.306, 1.191], [1.478, 1.36, 3.854], [1.875, 4.235, 1.522], [6.871, 3.839, 4.041], [7.22, 0.584, 6.069], [7.85, 6.391, 2.274], [5.404, 7.539, 0.034], [0.919, 2.324, 9.566]], "Zn": [[3.17, 6.305, 6.445], [0.061, 6.465, 5.615], [5.195, 4.703, 1.21], [0.103, 5.366, 9.488], [9.085, 1.307, 3.699], [8.179, 6.735, 5.355], [0.582, 0.784, 6.835], [1.12, 3.618, 6.557], [3.71, 9.398, 1.895], [5.941, 5.223, 7.121], [0.704, 8.526, 7.348], [5.904, 10.35, 9.138], [4.538, 6.81, 3.28], [8.084, 5.324, 9.889], [9.528, 8.092, 0.042], [10.209, 4.263, 3.993], [3.089, 9.971, 8.751]]}}, "structure_relaxed_by_dft": {"cubic_cell_side_angstrom": 10.774, "positions_angstrom": {"In": [[3.726, 3.913, 4.368], [0.296, 10.57, 1.051], [10.052, 9.26, 4.705], [3.892, 1.863, 7.259], [8.229, 8.127, 8.133], [2.057, 7.554, 10.233], [0.967, 6.999, 2.462], [6.484, 2.833, 9.244], [2.738, 8.912, 5.018], [8.942, 3.416, 7.035], [3.507, 4.927, 9.053], [3.624, 1.564, 0.353], [5.355, 8.281, 6.807], [4.616, 0.814, 4.089], [6.996, 9.351, 2.786], [6.478, 1.576, 1.514]], "O": [[10.401, 7.424, 3.916], [4.807, 3.527, 8.209], [5.333, 2.937, 0.328], [1.654, 7.368, 6.021], [9.062, 9.47, 9.483], [7.65, 3.152, 2.263], [10.267, 4.669, 5.932], [7.702, 7.761, 3.86], [7.44, 4.46, 8.059], [7.026, 6.979, 6.855], [7.894, 0.367, 2.403], [4.273, 0.684, 9.131], [1.772, 6.032, 8.738], [2.84, 10.525, 3.608], [1.035, 4.95, 3.202], [7.886, 1.644, 7.814], [6.873, 9.849, 7.355], [3.707, 8.811, 10.66], [1.946, 1.981, 7.773], [6.25, 8.412, 9.295], [4.516, 6.435, 7.832], [3.046, 1.996, 4.986], [5.447, 1.518, 6.058], [9.667, 7.966, 6.531], [0.347, 2.097, 5.358], [2.657, 3.377, 10.354], [2.294, 2.298, 2.205], [1.353, 5.999, 0.67], [0.29, 3.632, 0.227], [8.097, 8.153, 1.307], [8.283, 3.354, 10.254], [2.758, 4.45, 6.144], [0.952, 9.942, 5.83], [9.321, 5.36, 1.418], [10.697, 3.688, 8.335], [10.257, 2.623, 2.88], [6.909, 0.835, 10.192], [6.725, 5.971, 0.323], [6.099, 5.491, 2.834], [3.755, 9.64, 6.88], [5.347, 2.62, 3.325], [5.523, 4.548, 5.34], [4.078, 6.006, 10.758], [2.775, 7.914, 2.954], [5.378, 8.181, 1.974], [9.755, 1.249, 0.329], [3.604, 4.85, 2.483], [0.477, 8.521, 0.878], [0.092, 10.727, 3.13], [1.417, 9.049, 8.936], [4.35, 7.45, 5.123], [1.738, 0.74, 10.625], [9.38, 6.655, 9.399], [6.132, 10.241, 4.537], [8.931, 0.071, 5.268], [7.954, 2.529, 5.205], [4.727, 0.337, 1.709], [8.401, 5.184, 4.106], [10.481, 0.975, 8.488]], "Sn": [[8.775, 0.642, 9.436], [9.329, 3.303, 1.186], [1.436, 1.365, 3.814], [1.896, 4.205, 1.496], [6.844, 3.837, 4.031], [7.176, 0.582, 6.04], [7.86, 6.389, 2.286], [5.391, 7.514, 0.036], [0.905, 2.286, 9.529]], "Zn": [[3.149, 6.286, 6.45], [0.057, 6.438, 5.609], [5.208, 4.698, 1.201], [0.11, 5.342, 9.462], [9.055, 1.311, 3.698], [8.119, 6.693, 5.353], [0.556, 0.766, 6.784], [1.118, 3.602, 6.556], [3.673, 9.367, 1.897], [5.903, 5.205, 7.105], [0.69, 8.504, 7.331], [5.864, 10.308, 9.111], [4.526, 6.789, 3.281], [8.044, 5.302, 9.833], [9.514, 8.034, 0.049], [10.192, 4.227, 4.008], [3.041, 9.98, 8.749]]}}, "run_times": ["r²SCAN response to a field in our DFT code, 4 runs (101 to 103 atoms): 29 to 45 s each on one H100."]}